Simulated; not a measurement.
{"formula": "CsSb(SO4)2", "space_group": "P2_12_12_1", "property": "relaxed structure and formation energy", "method": {"name": "r²SCAN", "program": "dft", "known_error": "On oxides and halides in our tests, it missed measured formation enthalpies by 0.07 eV per atom and volumes by 1% on average. Its competing phases and elements may have used any of our builds. Put on one zero, their energies agreed within 0.13 meV per atom in nine of ten, but about one magnetic run in fifty ended in another state."}, "notes": ["A learned potential took the relaxation's first steps, and DFT finished it. No distortion of lower symmetry was looked for, except any that an order of spins or orbitals brings, so the crystal may be unstable against one.", "The values with spin–orbit coupling rest on a further run, with no atom moved. All the others leave it out.", "The hull is built from a list of measured and predicted phases of these elements, in the same method. Most of those were relaxed by a learned potential and then loosely by DFT, which in a few left the potential's cell as it was.", "A label such as S1 counts that element's sites, in the structure's order.", "Our list of phases has no other structure of this formula, so none was compared.", "The gap in r²SCAN is typically 20 to 30% too narrow, by our tests."], "structure": {"cell": {"a": 5.26, "b": 9.715, "c": 14.987}, "sites": [["Cs", "4a", 0.237, 0.1625, 0.2607], ["Sb", "4a", 0.2092, 0.5098, 0.4805], ["S", "4a", 0.2299, 0.1733, 0.903], ["S", "4a", 0.2367, 0.1548, 0.5851], ["O", "4a", 0.0072, 0.0716, 0.6114], ["O", "4a", 0.0074, 0.8707, 0.3931], ["O", "4a", 0.0319, 0.9316, 0.1175], ["O", "4a", 0.0601, 0.1179, 0.8362], ["O", "4a", 0.1368, 0.1425, 0.9954], ["O", "4a", 0.2184, 0.3318, 0.8932], ["O", "4a", 0.2402, 0.2823, 0.6347], ["O", "4a", 0.2444, 0.8319, 0.9887]], "relaxed_in": "r²SCAN", "before_relaxation": {"source": "a calculated one from the Materials Project", "space_group": "P2_12_12_1", "cell": {"a": 5.336, "b": 9.824, "c": 15.454}, "sites": [["Cs", "4a", 0.2375, 0.1617, 0.2612], ["Sb", "4a", 0.2064, 0.5128, 0.4788], ["S", "4a", 0.228, 0.172, 0.9024], ["S", "4a", 0.2369, 0.1549, 0.5838], ["O", "4a", 0.0104, 0.0706, 0.6093], ["O", "4a", 0.0136, 0.8758, 0.3924], ["O", "4a", 0.0321, 0.9314, 0.1162], ["O", "4a", 0.054, 0.12, 0.838], ["O", "4a", 0.1366, 0.1447, 0.9935], ["O", "4a", 0.2247, 0.3306, 0.8914], ["O", "4a", 0.2403, 0.2812, 0.6328], ["O", "4a", 0.2425, 0.8315, 0.9897]]}}, "values": {"formation_energy_eV_per_atom": -1.623, "energy_above_hull_meV_per_atom": 0, "cohesive_energy_eV_per_atom": 4.28, "band_gap_eV": 4.75, "gap_is_direct": false, "least_direct_gap_eV": 4.76, "density_g_per_cm3": 3.88, "volume_Å3_per_atom": 15.95, "magnetic_order": "none", "formation_energy_with_spin_orbit_eV_per_atom": -1.619, "band_gap_with_spin_orbit_eV": 4.65, "least_direct_gap_with_spin_orbit_eV": 4.67, "dimensions_of_bonding": 3, "is_polar": false, "nearest_neighbours_Å": {"S–O": 1.44, "Sb–O": 2.06, "Cs–O": 3.09}, "neighbours": {"Cs": "13 O at 3.09 to 3.66 Å [1 more O at 4.01 Å]", "Sb": "5 O (4 at 2.06 to 2.26 and 1 at 2.72 Å) [1 more O at 2.98 Å]", "S1 and S2": "4 O at 1.44 to 1.56 Å", "O1, O3 and O6": "1 S at 1.50 to 1.56 Å, 1 Sb at 2.06 to 2.23 Å (S–O–Sb 117 to 133°) and 2 Cs at 3.29 to 3.57 Å", "O2": "1 S at 1.45 Å, 1 Sb at 2.72 Å (S–O–Sb 127°) and 2 Cs at 3.32 and 3.66 Å", "O4 and O7": "1 S at 1.44 to 1.45 Å and 2 Cs at 3.09 to 3.14 Å", "O5": "1 S at 1.50 Å and 1 Sb at 2.26 Å (S–O–Sb 122°)", "O8": "1 S at 1.46 Å and 1 Cs at 3.42 Å"}, "shortest_distances_of_other_pairs_Å": {"Cs–S": 3.9}, "lowest_mixture_of_other_formulas": [{"formula": "Sb2O(SO4)2", "space_group": "P4_12_12", "share_of_atoms": 0.542, "formation_energy_eV_per_atom": -1.409, "structure_is_from": "the Materials Project"}, {"formula": "Cs2S2O7", "space_group": "P-1", "share_of_atoms": 0.458, "formation_energy_eV_per_atom": -1.809, "structure_is_by_analogy": true}], "energy_above_that_mixture_meV_per_atom": -31}, "notes_on_the_results": {"notes": ["Through its 5 O, Sb shares corners with 5 S. Through its 4 O, S1 shares corners with 3 Sb. Through its 4 O, S2 shares corners with 2 Sb. That count leaves out Cs.", "The formation energy is relative to bcc Cs, rhombohedral Sb, orthorhombic S₈ and O₂ molecules.", "The relaxed crystal is itself among the listed phases, one from the Materials Project, and the Materials Project or the COD lists a sample in its space group.", "No moments survive from a start with parallel spins.", "The band gap is indirect, from a point near k = (0.17, 0, 0) to Γ. At their nearest, the two edges' k-points lie 0.20 Å⁻¹ apart. The least direct gap lies at Γ. Here k is in the reciprocal axes of the conventional cell."]}, "run_times": {"relaxation_and_ground_state": ["The learned potential PET-MAD, first guess at the structure, which DFT may not use (48 atoms): 15 s on 4 vCPUs (AMD EPYC).", "r²SCAN single point, 2 runs (48 atoms): 24 s (60 k-points) and 25 s (16 k-points, spin-polarised) on 16 vCPUs (AMD EPYC).", "r²SCAN single point (48 atoms, 8 k-points): 27 s on 4 vCPUs (AMD EPYC).", "r²SCAN relaxation (48 atoms, 16 k-points, 10 steps): 36 s on 16 vCPUs (AMD EPYC).", "r²SCAN single point with band energies, 2 runs (48 atoms, 16 k-points): 22 s (bands at 11 k-points) and 39 s (bands at 37 k-points) on 16 vCPUs (AMD EPYC).", "r²SCAN+SOC single point with band energies (48 atoms, 8 k-points, bands at 14 k-points): 80 s on 16 vCPUs (AMD EPYC).", "Together these used 63 vCPU-minutes."]}}